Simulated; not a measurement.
{"formula": "Ca2Ru3O8", "space_group": "C2/m", "property": "phonon spectrum", "method": {"name": "harmonic phonons by finite displacements in r²SCAN", "program": "The DFT code for the forces and phonopy 4.13 for the interpolation, with our own scripts for the force constants and sums", "known_error": "In our tests of r²SCAN on magnetic insulators, mostly with a U, the highest optical frequency at Γ, without any longitudinal shift, was typically 1% from the measured one and at worst 35% (17 crystals), and the entropy, which lacks the spins' part, up to 22% too low (4)."}, "notes": ["The force constants are from frozen waves at 8 distinct wavevectors, on a superlattice that is at least 10 Å across.", "Its magnetic state has less symmetry than its space group, as has any distortion that comes with it, which can split modes, and where it makes two kinds of one named point, the softer is listed.", "The LO–TO splitting is from Born charges and ε∞ found by perturbation theory with PBEsol+U, on the crystal as relaxed in PBEsol+U, with a U of 3.5 eV on Ru, so the longitudinal modes and the highest frequency are less sure than the rest.", "The optical frequencies at Γ are without the shift of the longitudinal modes.", "The sums over the modes are given whether or not the crystal survives to each temperature, and leave out anharmonicity, thermal expansion and the spins' part.", "An instability between the calculated wavevectors could be missed, as could a weak one to a uniform strain.", "The Debye temperature is that of a Debye spectrum with the same mean frequency, and can lie far from the usual one, which rests on the sound waves.", "Wavevectors q are in the reciprocal axes of the conventional cell.", "The remaining notes are on the crystal's structure and ground state.", "r²SCAN can choose the wrong magnetic order, or give one to a crystal that really has none."], "caution": "Some of these results are doubtful; see the notes after them.", "structure": {"cell": {"a": 11.111, "b": 6.291, "c": 5.068, "beta": 110.21}, "sites": [["Ca", "4i", 0.2776, 0, 0.8402], ["Ru", "2a", 0, 0, 0], ["Ru", "4h", 0, 0.258, 0.5], ["O", "4i", 0.0982, 0, 0.4168], ["O", "4i", 0.4014, 0, 0.5588], ["O", "8j", 0.1086, 0.2183, 0.9]], "relaxed_in": "r²SCAN", "starting_structure": "a calculated one from the Open Quantum Materials Database"}, "values": {"has_imaginary_modes": false, "highest_frequency_cm-1": 664, "optical_frequencies_at_gamma_cm-1": [133, 147, 168, 186, 194, 203, 213, 215, 216, 224, 248, 249, 289, 297, 334, 342, 356, 388, 395, 406, 438, 447, 450, 462, 476, 521, 524, 532, 547, 552, 555, 566, 570, 572, 602, 636], "highest_longitudinal_frequency_at_gamma_cm-1": 664, "frequencies_at_zone_boundary_cm-1": {"q = (1, 0, 1/2)": [54, 99, 119, 126, 128, 141, 165, 178, 191, 196, 212, 236, 245, 258, 272, 290, 310, 327, 353, 373, 378, 399, 412, 424, 429, 439, 470, 494, 502, 512, 533, 555, 555, 563, 585, 588, 595, 625, 641], "q = (1, 0, 0)": [61, 66, 123, 142, 143, 161, 166, 176, 186, 187, 210, 240, 255, 261, 264, 286, 292, 338, 348, 350, 383, 407, 412, 440, 440, 449, 451, 475, 507, 528, 536, 539, 552, 566, 574, 582, 607, 642, 654], "q = (0, 0, 1/2)": [72, 99, 117, 122, 133, 144, 163, 181, 187, 206, 227, 238, 241, 250, 274, 288, 301, 335, 354, 377, 385, 390, 418, 426, 435, 443, 478, 500, 516, 532, 533, 538, 554, 554, 563, 595, 599, 611, 623], "q = (1/2, 1/2, 1/2)": [77, 123, 127, 129, 143, 146, 171, 173, 187, 204, 225, 226, 227, 243, 273, 274, 277, 308, 350, 367, 382, 426, 427, 435, 447, 456, 468, 479, 505, 517, 539, 542, 542, 560, 570, 595, 604, 614, 624], "q = (1/2, 1/2, 0)": [81, 87, 99, 106, 154, 168, 186, 187, 202, 203, 222, 227, 232, 236, 258, 265, 285, 297, 358, 371, 378, 383, 421, 440, 446, 449, 458, 502, 521, 524, 537, 545, 560, 567, 572, 586, 606, 630, 631]}, "dispersion_cm-1": {"(ζ, 0, 0)": {"ζ = 0": [0, 0, 0, 133, 147, 169, 186, 196, 203, 213, 215, 216, 247, 248, 249, 297, 334, 334, 342, 356, 389, 395, 406, 438, 449, 450, 462, 476, 521, 524, 547, 550, 552, 555, 567, 570, 602, 636, 649], "ζ = 1/2*": [37, 47, 88, 138, 148, 166, 175, 180, 192, 198, 208, 236, 245, 254, 262, 295, 315, 334, 346, 353, 384, 406, 407, 439, 444, 450, 455, 475, 515, 526, 539, 542, 552, 566, 569, 577, 606, 639, 652], "ζ = 1": [61, 66, 123, 142, 143, 161, 166, 176, 186, 187, 210, 240, 255, 261, 264, 286, 292, 338, 348, 350, 383, 407, 412, 440, 440, 449, 451, 475, 507, 528, 536, 539, 552, 566, 574, 582, 607, 642, 654]}, "(0, ζ, 0)": {"ζ = 0": [0, 0, 0, 133, 148, 168, 186, 194, 203, 213, 215, 219, 224, 248, 249, 289, 297, 337, 342, 356, 388, 395, 406, 447, 448, 450, 462, 521, 524, 525, 532, 551, 552, 566, 570, 572, 602, 636, 646], "ζ = 1/2*": [73, 81, 108, 113, 141, 177, 183, 193, 202, 204, 216, 218, 234, 245, 257, 264, 283, 299, 358, 372, 376, 383, 421, 441, 448, 448, 458, 504, 512, 529, 533, 553, 556, 571, 571, 588, 605, 627, 630], "ζ = 1": [61, 66, 123, 142, 143, 161, 166, 176, 186, 187, 210, 240, 255, 261, 264, 286, 292, 338, 348, 350, 383, 407, 412, 440, 440, 449, 451, 475, 507, 528, 536, 539, 552, 566, 574, 582, 607, 642, 654]}, "(0, 0, ζ)": {"ζ = 0": [0, 0, 0, 133, 147, 168, 186, 195, 203, 213, 216, 218, 248, 249, 251, 294, 297, 334, 342, 356, 395, 397, 406, 438, 450, 451, 476, 490, 521, 524, 547, 552, 555, 565, 570, 570, 602, 636, 665], "ζ = 1/4*": [40, 51, 89, 134, 138, 154, 180, 181, 186, 216, 222, 229, 240, 247, 265, 292, 299, 330, 354, 364, 389, 394, 407, 437, 441, 462, 467, 486, 520, 527, 545, 546, 553, 555, 565, 585, 605, 632, 639], "ζ = 1/2": [72, 99, 117, 122, 133, 144, 163, 181, 187, 206, 227, 238, 241, 250, 274, 288, 301, 335, 354, 377, 385, 390, 418, 426, 435, 443, 478, 500, 516, 532, 533, 538, 554, 554, 563, 595, 599, 611, 623]}}, "density_of_states": {"bin_width_cm-1": 40, "percent_of_modes": [0, 3, 4, 7, 9, 8, 8, 5, 4, 6, 6, 8, 5, 10, 8, 7, 1]}, "mean_frequency_cm-1": 358, "mean_frequency_by_element_cm-1": {"Ca": 220, "Ru": 235, "O": 439}, "debye_temperature_of_the_mean_frequency_K": 688, "widest_gap_cm-1": 0, "zero_point_energy_meV_per_atom": 66.7, "vibrational_free_energy_meV_per_atom": {"50 K": 67, "100 K": 65, "200 K": 57, "298 K": 42, "600 K": -41, "1000 K": -207}, "vibrational_entropy_J_per_K_mol_atoms": {"50 K": 1.0, "100 K": 4.1, "200 K": 11.5, "298 K": 18.4, "600 K": 33.4, "1000 K": 45.5}, "isochoric_heat_capacity_J_per_K_mol_atoms": {"50 K": 2.3, "100 K": 7.0, "200 K": 14.9, "298 K": 19.1, "600 K": 23.2, "1000 K": 24.3}, "isochoric_specific_heat_at_298_K_J_per_g_K": 0.485, "mean_on_site_force_constant_N_per_m": {"Ca": 126, "Ru": 457, "O": 201}, "rms_displacement_along_one_axis_at_298_K_Å": null, "rms_displacement_along_one_axis_at_0_K_Å": {"Ca": 0.047, "Ru": 0.033, "O": 0.055}, "rms_displacement_by_axis_at_298_K_Å": null}, "ground_state": {"method": "r²SCAN", "program": "dft", "energy_above_hull_meV_per_atom": 35, "magnetic_order": "antiferromagnetic"}, "notes_on_the_results": {"notes": ["The zone's boundary is listed only where a wave doubles the cell. The softest mode there has 66% of its kinetic energy on Ru and 30% on O, and moves the atoms mostly along b.", "The spectrum has no gap wider than 6 cm⁻¹.", "In the interpolation, a few waves near zero frequency give 17% of the atoms' mass-weighted mean square displacement when warm. So the displacements at 298 K are unsettled and may be far off, and those at 0 K and the sums at 50 to 200 K are less sure than the rest.", "The forces are those of its calculated antiferromagnetic order at 0 K.", "The dispersion's lines are in the reciprocal axes of the conventional cell, and run from Γ up to the wave that doubles the primitive cell. A point with * is interpolated, which is least sure for the lowest branches, and can make a real mode imaginary. At ζ = 0 the longitudinal modes have their shift for that direction. The moments make some equivalent directions unlike. Each line is only one of those, and its indices don't say which. Here the interpolation may well make the lowest modes too soft.", "The remaining notes are on the crystal's structure and ground state.", "The crystal's relaxation began in space group P1 with 13 atoms in the primitive cell, and ended within 0.03 Å of the higher symmetry of space group C2/m.", "Without a U, the gap in r²SCAN of a compound with moments on an open d shell can be several times too narrow.", "The ground state leaves out spin–orbit coupling, which is strong on Ru, and can change or remove the moments, and with them the order and any gap."]}, "run_times": {"this_property": ["r²SCAN single point, 192 runs (spin-polarised): from 56 s (26 atoms, 192 k-points) to 4.6 min (52 atoms, 96 k-points) on 16 vCPUs, summing to 6.8 h.", "PBEsol+U single point, 3 runs (26 atoms, spin-polarised): from 8 s (30 k-points) to 26 s (140 k-points) on 16 vCPUs (AMD EPYC), summing to 43 s.", "PBEsol+U search for the lowest filling of the orbitals (26 atoms, 12 k-points, spin-polarised, light settings): 5.3 min on 4 vCPUs (AMD EPYC).", "PBEsol+U relaxation (26 atoms, 30 k-points, spin-polarised, 6 steps): 15 s on 16 vCPUs (AMD EPYC).", "PBEsol+U single point with band energies, 3 runs (26 atoms, 140 k-points, spin-polarised): from 21 s (bands at 15 k-points) to 54 s (bands at 135 k-points) on 16 vCPUs (AMD EPYC), summing to 1.9 min.", "PBEsol+U DFPT permittivity and Born charges with their ground state (26 atoms, 80 k-points, 160-point k-mesh for the field's response in a reduced basis, spin-polarised): 7.9 min on 32 vCPUs (AMD EPYC).", "phonopy, phonon spectrum and thermal properties from given force constants (13 atoms): 8 s on 4 vCPUs (AMD EPYC).", "phonopy, phonon density of states from given force constants (13 atoms): 5 s on 4 vCPUs (AMD EPYC).", "phonopy, phonon dispersion from given force constants (13 atoms): 2 s on 4 vCPUs (AMD EPYC).", "Together these used 114 vCPU-hours."]}}